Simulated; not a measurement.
{"film": "Ru", "face": "Ru(10-11)", "precursor": "Ru(C6H6)(chd)", "co_reactants": ["H2"], "abbreviations": {"chd": "1,3-cyclohexadiene, C6H8", "C6H6": "benzene, C6H6"}, "about": "A calculated cycle of thermal atomic layer deposition (ALD), in growth on one face of the film itself, so it says nothing of nucleation on another material. Its values are calculated, and use a measurement only where they say so. The precursor and the process may never have been tried, and volatility wasn't calculated. * marks an adsorbed species, (g) a gas and (s) a solid. Formulas show which atoms are joined, and no multiple bonds.", "caveat": "In rev-vdW-DF2's tests of this slab with Cl, CO and an adatom, a finer k-mesh than the energies' moved an energy of adsorption by up to 0.02 eV (1.0%), a wider cell (where the site was the same) by 0.008 eV (0.4%), and more held layers by 0.09 eV (4.8%), where the percentages are of those energies' mean size.", "series": ["Thermal ALD on Ru(10-11) with H2, in which the metal's precursor changes", "Thermal ALD on Ru(10-11) from Ru(C6H6)(chd), in which the co-reactant changes", "Thermal ALD from Ru(C6H6)(chd) and H2, in which the film or its face changes"], "conditions": "Ru(C6H6)(chd) at 10 Pa for 2 s, then H2 at 100 Pa for 10 s, each followed by 5 s in vacuum.", "method": {"slab": "The slab was cut from the crystal at rev-vdW-DF2's lattice (a = 2.711, c = 4.276 Å), and is 6.5 Å thick, with its lowest 50% of atoms held. In rev-vdW-DF2 its surface energy is 10% above that of the lowest face that was tried, (0001).", "dft": "Plane-wave PAW DFT in our DFT code. Each adsorbed fragment and each step was calculated alone on a slab about 11 to 14 Å wide. Learned potentials proposed poses and paths, and rev-vdW-DF2 gave the structures and the adsorbates' harmonic vibrations. r²SCAN+rVV10, optB88-vdW and RPBE are single points on those. optB88-vdW is close kin to rev-vdW-DF2, so their agreement shows little. RPBE has no dispersion, and can leave a molecule unbound on those structures, which acts as a false barrier to its landing, so its kinetics means little for bulky precursors.", "network": "The steps were listed by rule: the loss of each ligand, the scissions of small fragments, chosen transfers of H and of ligands, and the ways to volatile products. A step outside that list may be faster. A metal complex or silane that any of our cycles doses is taken only in the pose in which it lands, even where a step makes it on the face. Some have a form that is lower by 0.2 to about 2 eV, so such a step can be far too slow. A larger ligand breaks down only by the one or two routes that a rough search with the learned potential PET-MAD found easiest, and takes H in one order. That choice matters: for one Ru precursor, adding other cycles' carbon fragments cut the growth 7 to 600 times, and the precursor's own deposition thousands of times.", "rates": "Harmonic transition-state theory, on the adsorbates' own modes less a saddle's lowest, with those under 50 cm⁻¹ raised to that, and ideal gases with their full entropy. There's no tunnelling, and equivalent paths count once. Diffusion and a molecule's landing in its adsorbed state are assumed to have no barrier. An atom joins or leaves a solid, with no barrier, as a bare adatom. On a flat face a lone one usually lies well above the solid, so the last ligand may leave more easily at a real step or island. A metal atom can also do so with one of the face's O, as at a kink, and in a further run with one halogen. Either can give etching, which may or may not be real. Where DFT's layers of a compound film's own elements, or of Al or Zn, gather into islands, atoms also pass straight between those and the solids, which can speed etching as well as growth, though a step's values are a lone adatom's. Other atoms first have to leave theirs.", "simulation": "Our own mean-field rate equations, with 15 sites a nm² and nothing fitted to measurements, ran from the clean face for up to 100 cycles. Residues can go on building up for thousands, so even a growth that isn't marked as still changing may later fall, or stop. By-products never return, one with a metal, Si or B but no C or H leaves no faster than its vapour pressure in that functional allows (where it isn't also a reactant, and the calculated solids and 100 Pa of O2 can make it up; RPBE's is often many powers of ten above the others', and can give false etching), and the face keeps its structure. In a cycle, residues stay on top and block the face, and a solid that their chemical potentials favour is only noted. The precursor was also run by itself, on the steps that all its cycles on this face share, and once more with its metal's carbides, nitrides, oxides and phosphides free to grow and one atomic layer of the film within reach. Any carbon of its own can also become graphite, with no barrier, in a third such run, and in no other. In those three its own O, and its N except on a nitride, are crowded as its other fragments are. No other solid has a surface of its own, so the model can miss the growth of an oxide that ends a real window. The cycles ended sooner only where they repeated exactly, or were very slow to integrate. Any others are marked as still changing if their deposit varied by over 5% plus 0.005 atoms a nm² in the last 30, unless they swing. A swing's mean can depend on the time steps. Bare foreign adatoms that are under 1e-20 a site name no solid, unless the face also holds islands of them, or bare carbon chains.", "crowding": "A fragment's binding weakens as in DFT's layers of it, or of one with the same two or more atoms other than H, and steeply beyond the densest, which a small cell can make too sharp for a large ligand. Any other, and NH3, is raised by the layer's spreading pressure times its van der Waals footprint, and if it's volatile by at most its binding. Any attraction in DFT's layers is left out, unless single atoms gather into islands. A gas with a calculated vapour pressure counts as volatile above 1e-4 Pa, a sharp switch that can itself start or stop the growth. Only this cycle's own layers lend their curves, so another cycle on this face may crowd the same fragment differently. A molecule that may lie on top of the layer takes almost no room, so one that evaporates slowly can pile up past a layer. A metal complex's saddle is raised as its reactants are, and any other by the mean of its two sides. There are no hydrogen bonds between unlike species, so NH3 and H2O are hindered too much. In 5678 of our rev-vdW-DF2 calculations of a fragment or a saddle in a layer of another, made after this rule was chosen, the mean rise was 0.52 eV, and 0.80 eV by this rule, whose mean error was 0.50 eV (77% of the rises' mean size). 40% of those layers were of O, CO, Cl or F, and 75% on pure metals. A full layer can jam, since a step's products need their whole size in it, which can give a false lack of growth. Growth can be very sensitive to those sizes: making one residue 7% smaller cut one cycle's a hundredfold, and giving fragments that differ only in H their own sizes, in place of one, moved some onsets by over 200 K, in several functionals alike. The model also assumes that H crowds only H, that bare metal atoms crowd only each other, that a co-reactant's own O, N, halogen, Si, B, Al or Zn species crowd only each other (but for O beside a halide or oxide precursor), and that all the rest crowd each other. In DFT's layers those groups do crowd each other. The assumption stands in for a real layer's defects and for reactions on top of it, so the groups' amounts can add up to more than a real face holds. One further run has a single group. Where a layer was calculated in two cells, and its lone fragment binds more strongly in the wider one than in the narrower, that gain is left out, as is any smaller repulsion."}, "checks_against_measurements": ["This model missed our pass mark against published processes (70% of each outcome right, and temperatures within 50 K, better than guessing their median and 75% in order). So did an earlier version, whose cases guided its changes. It ran at its own doses, on flat faces, and is fitted to no case, but wasn't built blind to any. Growth counted, self-limited or not, at any temperature that the paper tried, unless one foreign solid stayed favoured. The figures are rev-vdW-DF2's. Its new cases are too few for a pass. Of 6 processes that grew the metal, it grew it in 3, but all of those are just old cases with one more dose. In 6 that grew an oxide or a nitride, it grew no metal, but nothing else either. For 7 precursors, its temperatures of decomposition were a mean 219 K from the published ones (42% of the absolute temperature; +162 K with its sign), or 120 K (23%; +40 K) if their carbon can become graphite, against 85 K for guessing their median. Many of the published ones are only upper bounds, and one is disputed. On the old cases, which are no test of the changes, it grew the metal in 19 of the 24 that did (RPBE in 4, and rev-vdW-DF2 in 2 if every adsorbate crowds every other), and wrongly in 3 of the 11 that didn't. It was off by 78 K (16%; +58 K) in 18 lowest reported temperatures of growth, against 47 K for guessing, and by 267 K (50%; +255 K) in 8 of decomposition, or 126 K (24%; +37 K) with graphite, against 86 K. Temperatures outside 50 to 650 °C count as those ends, and without graphite 9 of the 15 precursors didn't decompose below 650 °C. Most of the processes that grew the metal burn the ligands of Ru, Rh or Ir, and none confirms the model's growth from a chloride, or of a silicide or an aluminide.", "The model also missed our pass mark on published processes for Co, Cu, Ni, Pt, W and four nitrides, with no silicide or aluminide among them. They were listed beforehand, but the model was then changed after runs on closely related cycles, and a few weren't calculated. In rev-vdW-DF2 it grew the metal in 13 of 15 that did (7 if every adsorbate crowds every other, and 4 in RPBE), though two of those were only a Cu precursor's own decomposition. The count stayed at 13 until more of nitrogen's steps were added, which made it 14, but that came after these results had been seen, so the gain is no test. It grew the metal in just 2 of 12 more that had been set aside as poorer tests. It grew a conducting nitride in 2 of 10 that did, and only from 450 °C. Of 28 that gave an oxide, another nitride or nothing, it wrongly grew the conductor in 11 (4 with that crowding), and nothing in 14. With O₂ or O₃ as the only co-reactant, all 12 processes of Co, Cu, Ni and W really gave oxides, but it gave the metal in 7. It was off by a mean 122 K (23% of the absolute temperature; +89 K with its sign) in 11 lowest reported temperatures of growth, most of all on the nitrides, against 79 K for guessing their median. In 11 temperatures of decomposition, many only bounds and none on Cu or Ni, it was off by 264 K (51%; +264 K), or 135 K (26%; +84 K) with graphite, against 66 K. Those figures count as 650 °C the 2 that didn't grow below that, and the 7 that didn't decompose (1 with graphite).", "Against the tabulated enthalpies of 26 whole reactions of 12 precursors (halides, carbonyls and RuO₄), for each molecule of precursor, the mean absolute error was 1.57 eV (47% of the mean size) in rev-vdW-DF2, 1.59 (47%) in r²SCAN+rVV10, 1.94 (57%) in optB88-vdW and 1.76 (52%) in RPBE. Every one was too far uphill in every method, so the methods' spread doesn't show this error. VASP repeated three of them in all but RPBE, and was a further 0.05 to 0.36 eV uphill (2% to 13% of the error). In rev-vdW-DF2, 93 differences between them of over 0.3 eV (5.1 on average) were 15% off, and 95% had the right sign. So rev-vdW-DF2 missed our pass mark (0.5 eV and 15%). For 3 that burn two precursors' ligands, the mean absolute error was 5.53 eV (8.9% of the mean size) in rev-vdW-DF2, 4.46 (7.1%) in r²SCAN+rVV10, 5.67 (9.1%) in optB88-vdW and 4.88 (7.8%) in RPBE. So rev-vdW-DF2 missed our pass mark (the same).", "Against 15 barriers of small molecules on Ru, Rh, Ir and NiAl, derived from measurements (three are those of functionals that match molecular beams, one of them RPBE), the mean absolute error was 0.41 eV (46% of the mean size) in rev-vdW-DF2, 0.50 (55%) in r²SCAN+rVV10, 0.35 (39%) in optB88-vdW and 0.16 (18%) in RPBE. On average rev-vdW-DF2 put the 7 from the gas 0.56 eV (77%) too low, the 5 splittings on the surface 0.29 eV (31%) too low and the 3 recombinations 0.28 eV (22%) too high. In rev-vdW-DF2, 29 differences between them of over 0.2 eV (0.87 on average) were 58% off, and 86% had the right sign. So rev-vdW-DF2 missed our pass mark (0.2 eV and 25%, with differences under 50% off and 85% right in sign). RPBE met it. Trends between faces are barely tested. No measured case had a halogen, a precursor or a large ligand, or was on Mo or a silicide.", "Against 9 binding energies of H, O and small molecules on Ru, Rh and Ir, derived from measurements, the mean absolute error was 0.33 eV (29% of the mean size) in rev-vdW-DF2, 0.49 (43%) in r²SCAN+rVV10, 0.33 (29%) in optB88-vdW and 0.29 (25%) in RPBE. In rev-vdW-DF2, all of them were too strong. RPBE's error is mostly that of NH₃ and two alkanes, which it binds too weakly or not at all. In rev-vdW-DF2, 7 differences between them of over 0.2 eV (0.61 on average) were 25% off, and 100% had the right sign. So rev-vdW-DF2 missed our pass mark (0.2 eV and 25%, with differences under 50% off and 85% right in sign). Trends between faces are barely tested. No measured case had a halogen, a precursor or a large ligand, or was on Mo or a compound."], "this_network": {"fragments": 57, "steps": {"with a saddle": 71, "with an estimated top": 3}, "layers": 8}, "how_steps_are_given": "Each functional's list is the reaction energy and the barrier (electronic, in eV), and log10 of the rate constant per second at 200, 300 and 400 °C. All are for the bare face, and count from reactants that lie apart, so crowding changes them. A rate is the constant times each reactant's coverage, and a landing's is for one site at its dose's pressure. The bonds and the prefactor are rev-vdW-DF2's, and the prefactor goes with the electronic barrier at 300 °C. The lists of fastest steps rank only scissions, chosen transfers and desorption, and not additions or most other reverse steps, which may be faster.", "cycle": {"simulation": "rev-vdW-DF2's at 50 °C", "outcome": "unlimited growth, with solid C favoured", "its last cycle's balance for each Ru atom, to two figures, without traces but with side reactions, which an endless supply of gas can make huge": "Ru(C6H6)(chd)(g) → Ru(s) + 2 C6H6(g) + H2(g)", "doubt": "For its gases to leave at 50 °C, the model's crowding has to weaken their binding: C6H6's by at least 1.5 eV. On a real face they may stay, or react in another way.", "route": "One closed route along that cycle's net flows, for one unit of Ru. Others run beside it, so its net reaction needn't be the balance. On balance this route takes up no H2.", "net": {"reaction": "Ru(C6H6)(chd)(g) → Ru(s) + 2 C6H6(g) + H2(g)", "electronic energy, and free energy at 200, 300 and 400 °C with each gas at 1 bar, in eV": {"rev-vdW-DF2": [-1.04, -2.57, -2.84, -3.11], "r²SCAN+rVV10": [-0.88, -2.41, -2.68, -2.95], "optB88-vdW": [-1.18, -2.71, -2.98, -3.25], "RPBE": [-1.33, -2.86, -3.13, -3.41]}, "agreement": "The functionals agree on the sign at 300 °C, where they differ by up to 0.45 eV, or 15% of its mean size.", "by_other_methods": {"about": "Enthalpy at 298 K, partly from measurement. The gases and the solid's free atoms are in each method, in Gaussians, with rev-vdW-DF2's vibrations. The atoms condense by their elements' measured enthalpies of sublimation (CRC Handbook, 2000), and a compound forms from its elements in rev-vdW-DF2. It has no spin–orbit coupling, whose lowering of a heavy atom would put deposition further downhill. No rate or simulation uses it. Against the tabulated enthalpies of 12 reductions of gaseous halides and oxides by H₂, the mean absolute error was 0.46 eV (20% of the mean size) in ωB97M-V, 0.55 (23%) in ωB97M(2) and 0.35 (15%) in CCSD(T). So ωB97M-V missed our pass mark (0.5 eV and 15%). On the 26 reactions by which the slabs' methods were checked, the mean absolute error was 0.72 eV (21% of the mean size) in ωB97M-V, 0.85 (25%) in ωB97M(2) and 0.32 (9.4%) in CCSD(T). On the 3 that burn ligands, the mean absolute error was 1.68 eV (2.7% of the mean size) in ωB97M-V, 1.68 (2.7%) in ωB97M(2) and 0.32 (2.1%) in CCSD(T) (on the 1 that gave a value). No scored case had Rh or Ir.", "enthalpy_at_25_°C_eV": {"CCSD(T)": -0.82, "ωB97M-V": -1.44, "ωB97M(2)": -0.48}}}, "doses": [{"dose": "Ru(C6H6)(chd)", "sum": "Ru(C6H6)(chd)(g) → Ru(s) + 2 C6H6(g) + 2 H*", "steps": [{"step": "Ru(C6H6)(chd)(g) → Ru(C6H6)(chd)*", "rev-vdW-DF2": [-1.96, 0.0, 3.7, 3.7, 3.6], "r²SCAN+rVV10": [-2.35, 0.0, 3.7, 3.7, 3.6], "optB88-vdW": [-1.88, 0.0, 3.7, 3.7, 3.6], "RPBE": [-0.14, 0.0, -0.2, -0.3, -0.4]}, {"step": "Ru(C6H6)(chd)* → Ru(cyclo[CCHCHCHCHCH])(chd)* + H*", "rev-vdW-DF2": [-3.16, 0.55, 9.6, 10.3, 10.8], "r²SCAN+rVV10": [-3.43, 0.55, 9.6, 10.3, 10.9], "optB88-vdW": [-3.02, 0.7, 8.1, 9.1, 9.8], "RPBE": [-2.12, 0.9, 5.9, 7.2, 8.2], "bonds_at_the_saddle": "C–H 1.58 Å", "log10_prefactor": 15.2}, {"step": "Ru(cyclo[CCHCHCHCHCH])(chd)* → Ru(chd)* + cyclo[CCHCHCHCHCH]*", "rev-vdW-DF2": [-0.2, 0.66, 6.4, 7.6, 8.4], "r²SCAN+rVV10": [-0.26, 0.72, 5.7, 7.0, 8.0], "optB88-vdW": [-0.17, 0.65, 6.5, 7.7, 8.6], "RPBE": [-0.03, 0.63, 6.7, 7.9, 8.7], "bonds_at_the_saddle": "Ru–C 2.44 Å", "log10_prefactor": 13.4}, {"step": "Ru(chd)* → Ru(cyclo[CH2CHCHCHCHCH])* + H*", "rev-vdW-DF2": [-0.67, 8.3, 9.2, 9.9], "r²SCAN+rVV10": [-0.79, 0.66, 7.3, 8.4, 9.2], "optB88-vdW": [-0.51, 0.62, 7.7, 8.8, 9.5], "RPBE": [-0.35, 0.26, 11.5, 11.9, 12.2], "bonds_at_the_saddle": "C–H 1.48 Å", "log10_prefactor": 14.2}, {"step": "Ru(cyclo[CH2CHCHCHCHCH])* → Ru* + cyclo[CH2CHCHCHCHCH]*", "rev-vdW-DF2": [-0.18, 0.59, 6.9, 7.9, 8.7], "r²SCAN+rVV10": [-0.14, 0.68, 5.9, 7.2, 8.0], "optB88-vdW": [-0.2, 0.61, 6.7, 7.8, 8.6], "RPBE": [-0.13, 0.77, 4.9, 6.4, 7.4], "bonds_at_the_saddle": "Ru–C 3.32 Å", "log10_prefactor": 13.1}, {"step": "cyclo[CH2CHCHCHCHCH]* → C6H6* + H*", "rev-vdW-DF2": [-0.8, 0.26, 10.2, 10.6, 10.9], "r²SCAN+rVV10": [-0.92, 0.22, 10.6, 10.9, 11.1], "optB88-vdW": [-0.66, 0.37, 9.1, 9.7, 10.1], "RPBE": [-0.6, 0.42, 8.5, 9.2, 9.6], "bonds_at_the_saddle": "C–H 1.16 Å", "log10_prefactor": 12.9}, {"step": "cyclo[CCHCHCHCHCH]* + H* → C6H6*", "rev-vdW-DF2": [0.06, 0.64, 6.4, 7.6, 8.5], "r²SCAN+rVV10": [0.11, 0.71, 5.7, 7.0, 8.0], "optB88-vdW": [0.01, 0.63, 6.6, 7.7, 8.6], "RPBE": [0.03, 0.64, 6.4, 7.6, 8.5], "bonds_at_the_saddle": "C–H 1.63 Å", "log10_prefactor": 13.2}, {"step": "C6H6* → C6H6(g)", "times": "2", "rev-vdW-DF2": [2.67, 2.67, -11.5, -6.5, -3.0], "r²SCAN+rVV10": [3.08, 3.08, -15.8, -10.0, -6.0], "optB88-vdW": [2.39, 2.39, -8.5, -4.0, -0.9], "RPBE": [0.83, 0.83, 8.2, 9.7, 10.8], "log10_prefactor": 17.0}, {"step": "Ru* → Ru(s)", "reaction_energy_eV": {"rev-vdW-DF2": -0.82, "r²SCAN+rVV10": -0.86, "optB88-vdW": -0.75, "RPBE": -0.7}}]}, {"dose": "H2", "sum": "2 H* → H2(g)", "steps": [{"step": "2 H* → H2*, with no saddle by assumption", "note": "Many starts of H2* fell apart as they relaxed on the learned potential PET-MAD, so the simulation lets it split and rejoin with no saddle, beside any path that has one. DFT didn't test that.", "reaction_energy_eV": {"rev-vdW-DF2": 0.81, "r²SCAN+rVV10": 0.92, "optB88-vdW": 0.74, "RPBE": 0.74}}, {"step": "H2* → H2(g)", "rev-vdW-DF2": [0.53, 0.53, 9.0, 9.9, 10.5], "r²SCAN+rVV10": [0.68, 0.68, 7.4, 8.6, 9.4], "optB88-vdW": [0.47, 0.47, 9.6, 10.4, 10.9], "RPBE": [0.32, 0.32, 11.3, 11.8, 12.1], "log10_prefactor": 14.6}]}]}, "competing_reactions": {"fastest_steps_of_each_reactant_and_ligand": {"Ru(C6H6)(chd)*": [{"step": "Ru(C6H6)(chd)* → Ru(cyclo[CCHCHCHCHCH])(chd)* + H*", "values": "as above"}, {"step": "Ru(C6H6)(chd)* → Ru(chd)* + C6H6*", "note": "Its top isn't a converged saddle, but is held where a learned potential's was. In DFT further bonds parted beyond its top.", "rev-vdW-DF2": [-3.29, 0.61, 8.0, 8.8, 9.4], "r²SCAN+rVV10": [-3.58, 0.59, 8.2, 9.0, 9.5], "optB88-vdW": [-3.18, 0.69, 7.0, 8.0, 8.7], "RPBE": [-2.12, 1.07, 3.0, 4.7, 5.9], "log10_prefactor": 14.1}, {"step": "Ru(C6H6)(chd)* → Ru(cyclo[CH2CHCHCHCHCH])(C6H6)* + H*", "rev-vdW-DF2": [-3.57, 0.82, 6.2, 7.4, 8.3], "r²SCAN+rVV10": [-3.92, 0.8, 6.4, 7.6, 8.4], "optB88-vdW": [-3.38, 0.89, 5.4, 6.8, 7.7], "RPBE": [-2.15, 1.04, 3.8, 5.4, 6.6], "bonds_at_the_saddle": "C–H 1.44 Å", "log10_prefactor": 14.6}, {"step": "Ru(C6H6)(chd)* → Ru(C6H6)(chd)(g)", "rev-vdW-DF2": [1.96, 1.96, -2.5, 1.1, 3.5], "r²SCAN+rVV10": [2.35, 2.35, -6.7, -2.4, 0.6], "optB88-vdW": [1.88, 1.88, -1.7, 1.7, 4.1], "RPBE": [0.14, 0.14, 13.0, 13.1, 13.1], "log10_prefactor": 18.3}], "H2*": [{"step": "H2* → 2 H*", "rev-vdW-DF2": [-0.81, 0.03, 13.0, 13.1, 13.1], "r²SCAN+rVV10": [-0.92, 0.02, 13.0, 13.1, 13.1], "optB88-vdW": [-0.74, 0.05, 12.9, 12.9, 12.9], "RPBE": [-0.74, 0.04, 13.0, 13.0, 13.0], "bonds_at_the_saddle": "H–H 1.07 Å", "log10_prefactor": 13.3}, {"step": "H2* → H2(g)", "values": "as above"}], "chd*": [{"step": "chd* → cyclo[CH2CHCHCHCHCH]* + H*", "rev-vdW-DF2": [-0.67, 0.0, 13.0, 13.1, 13.1], "r²SCAN+rVV10": [-0.71, 0.03, 13.0, 13.1, 13.1], "optB88-vdW": [-0.68, 0.0, 13.0, 13.1, 13.1], "RPBE": [-0.65, 0.0, 13.0, 13.1, 13.1], "bonds_at_the_saddle": "C–H 1.39 Å", "log10_prefactor": 13.1}, {"step": "chd* → chd(g)", "rev-vdW-DF2": [2.73, 2.73, -10.9, -5.7, -2.2], "r²SCAN+rVV10": [3.18, 3.18, -15.7, -9.7, -5.5], "optB88-vdW": [2.5, 2.5, -8.4, -3.7, -0.4], "RPBE": [0.89, 0.89, 8.7, 10.4, 11.6], "log10_prefactor": 18.3}], "C6H6*": [{"step": "C6H6* → cyclo[CCHCHCHCHCH]* + H*", "rev-vdW-DF2": [-0.06, 8.3, 9.2, 9.8], "r²SCAN+rVV10": [-0.11, 0.6, 8.0, 8.9, 9.6], "optB88-vdW": [-0.01, 0.61, 7.9, 8.8, 9.5], "RPBE": [-0.03, 0.61, 8.0, 8.9, 9.5], "bonds_at_the_saddle": "C–H 1.63 Å", "log10_prefactor": 14.2}, {"step": "C6H6* → C6H6(g)", "values": "as above"}]}, "the_precursor_alone": {"about": "One dose and purge of the precursor on the clean face at 400 °C, in rev-vdW-DF2's simulation.", "gases_given_off_less_taken_up_per_nm2": {"H2(g)": 5.9, "Ru(C6H6)(chd)(g)": -1.5, "C6H6(g)": 0.31}, "left_on_each_nm2": {"CCHCHC*": 4.0, "C*": 0.49, "C2*": 0.16}, "one_of_its_routes": "Ru(C6H6)(chd)(g) → Ru(s) + 3 CCHCHC* + 4 H2(g)", "steps": [{"step": "Ru(C6H6)(chd)(g) → Ru(C6H6)(chd)*", "values": "as above"}, {"step": "Ru(C6H6)(chd)* → Ru(cyclo[CCHCHCHCHCH])(chd)* + H*", "values": "as above"}, {"step": "Ru(cyclo[CCHCHCHCHCH])(chd)* → Ru(chd)* + cyclo[CCHCHCHCHCH]*", "values": "as above"}, {"step": "Ru(chd)* → Ru(cyclo[CH2CHCHCHCHCH])* + H*", "values": "as above"}, {"step": "Ru(cyclo[CH2CHCHCHCHCH])* → Ru* + cyclo[CH2CHCHCHCHCH]*", "values": "as above"}, {"step": "cyclo[CH2CHCHCHCHCH]* → C6H6* + H*", "values": "as above"}, {"step": "C6H6* → cyclo[CCHCHCHCHCH]* + H*", "values": "as above"}, {"step": "cyclo[CCHCHCHCHCH]* → cyclo[CCCHCHCHCH]* + H*", "times": "2", "rev-vdW-DF2": [-0.23, 0.48, 9.3, 10.0, 10.5], "r²SCAN+rVV10": [-0.28, 0.5, 9.0, 9.8, 10.3], "optB88-vdW": [-0.19, 0.51, 9.0, 9.8, 10.3], "RPBE": [-0.21, 0.5, 9.1, 9.8, 10.4], "bonds_at_the_saddle": "C–H 1.63 Å", "log10_prefactor": 14.2}, {"step": "cyclo[CCCHCHCHCH]* → CCHCHCHCHC*", "times": "2", "rev-vdW-DF2": [-0.62, 1.28, 0.5, 2.8, 4.4], "r²SCAN+rVV10": [-0.77, 1.32, 0.1, 2.5, 4.1], "optB88-vdW": [-0.43, 1.34, -0.1, 2.3, 4.0], "RPBE": [-0.54, 1.31, 0.2, 2.6, 4.2], "bonds_at_the_saddle": "C–C 1.86 Å", "log10_prefactor": 14.1}, {"step": "CCHCHCHCHC* → CCHCHCCHC* + H*", "times": "2", "rev-vdW-DF2": [-0.48, 0.25, 11.5, 11.8, 12.0], "r²SCAN+rVV10": [-0.53, 0.26, 11.4, 11.7, 12.0], "optB88-vdW": [-0.44, 0.28, 11.1, 11.5, 11.8], "RPBE": [-0.46, 0.27, 11.3, 11.7, 11.9], "bonds_at_the_saddle": "C–H 1.56 Å", "log10_prefactor": 14.0}, {"step": "CCHCHCCHC* → CHCCHCHC* + C*", "times": "2", "rev-vdW-DF2": [-0.06, 1.31, -0.1, 2.3, 4.0], "r²SCAN+rVV10": [-0.14, 1.35, -0.5, 2.0, 3.7], "optB88-vdW": [0.0, 1.32, -0.2, 2.2, 3.9], "RPBE": [-0.02, 1.3, 0.0, 2.4, 4.1], "bonds_at_the_saddle": "C–C 1.96 Å", "log10_prefactor": 13.9}, {"step": "CHCCHCHC* → CCHCHC* + CH*", "times": "2", "rev-vdW-DF2": [-1.01, 7.2, 8.2, 9.0], "r²SCAN+rVV10": [-1.15, 0.56, 7.3, 8.3, 9.0], "optB88-vdW": [-0.9, 0.65, 6.3, 7.5, 8.3], "RPBE": [-0.92, 0.62, 6.7, 7.8, 8.5], "bonds_at_the_saddle": "C–C 1.89 Å", "log10_prefactor": 13.2}, {"step": "CH* + C* → CHC*", "times": "2", "rev-vdW-DF2": [1.05, 1.58, -3.8, -0.8, 1.3], "r²SCAN+rVV10": [1.2, 1.72, -5.2, -2.0, 0.2], "optB88-vdW": [0.97, 1.55, -3.5, -0.6, 1.4], "RPBE": [0.96, 1.52, -3.1, -0.3, 1.7], "bonds_at_the_saddle": "C–C 1.92 Å", "log10_prefactor": 13.1}, {"step": "2 CHC* → CCHCHC*", "rev-vdW-DF2": [-0.2, 1.27, -0.8, 1.6, 3.3], "r²SCAN+rVV10": [-0.11, 1.41, -2.3, 0.4, 2.2], "optB88-vdW": [-0.28, 1.22, -0.3, 2.0, 3.6], "RPBE": [-0.21, 1.32, -1.3, 1.1, 2.9], "bonds_at_the_saddle": "C–C 2.02 Å", "log10_prefactor": 12.8}, {"step": "2 H* → H2*, with no saddle by assumption", "times": "4", "values": "as above"}, {"step": "H2* → H2(g)", "times": "4", "values": "as above"}, {"step": "Ru* → Ru(s)", "values": "as above"}]}, "by_thermodynamics": {"about": "Each reactant's most favourable overall reaction by itself or with the film, whatever its rate, among the calculated solids and this network's gases, by rev-vdW-DF2's free energy at 300 °C.", "Ru(C6H6)(chd)": {"reaction": "Ru(C6H6)(chd)(g) → Ru(s) + 17/2 C(s) + 7/2 CH4(g)", "electronic energy, and free energy at 200, 300 and 400 °C with each gas at 1 bar, in eV": {"rev-vdW-DF2": [-5.39, -7.0, -7.3, -7.58], "r²SCAN+rVV10": [-5.57, -7.17, -7.47, -7.75], "optB88-vdW": [-5.54, -7.15, -7.45, -7.73], "RPBE": [-4.44, -6.05, -6.35, -6.63]}, "agreement": "The functionals agree on the sign at 300 °C, where they differ by up to 1.12 eV, or 16% of its mean size."}, "H2": "none"}, "decomposition_in_the_gas": {"method": "Single points in Gaussian bases in our DFT code, on PBE0-D3(BJ) structures, for the single steps that a search with the learned potential OrbMol-v2 found likeliest. Saddles have transition-state theory's rates, and bonds that break without one a ceiling, from rejoining at every collision. The rates are for 10 Pa of the vapour in 100 Pa of N2, and are forward ones alone, so less is lost where the products rejoin. Surfaces, chains and routes of several steps aren't counted, and can be far faster. Against 5 measured rates of silanes' and aluminium alkyls' eliminations at high pressure, the rates were off by a mean factor of 18.1 in ωB97M-V, 19.8 in PBE0-D3(BJ) and 86.0 in r²SCAN-D4. As free-energy barriers, in ωB97M-V, 8 differences between them of over 0.2 eV (0.68 on average) were 29% off, and 100% had the right sign. So ωB97M-V missed our pass mark (tenfold, with differences under 50% off and 85% right in sign). No transition metal's rate was checked, nor the slowing at low pressure. These rates aren't in the simulation.", "Ru(C6H6)(chd)": {"fastest_at_400_°C": "Ru(C6H6)(chd) → Ru(chd) + C6H6", "doubts": ["A cyclic diene can pass its hydrogens to the metal and on to another ligand, or lose them as H2, in several steps, which the total lacks.", "Some of these results are doubtful; see the notes after them."], "log10 of a ceiling on the calculated channels' forward rate per second at 200, 300 and 400 °C": {"ωB97M-V": [-14.0, -8.3, -4.3], "PBE0-D3(BJ)": [-14.0, -8.3, -4.3], "r²SCAN-D4": [-15.0, -9.1, -5.0], "ωB97M(2)": [-20.2, -13.4, -8.6], "CCSD(T)": [-17.6, -11.3, -6.8]}, "notes_on_the_results": {"doubts": ["ωB97M-V's energy of Ru(C6H6)(chd) → Ru(chd) + C6H6 is 33 kJ/mol below CCSD(T)'s 338 (both electronic), so the main value is unsure.", "The energy of Ru(C6H6)(chd) → Ru(chd) + C6H6 by ωB97M(2) lies 47 kJ/mol outside the other functionals' 305 to 314 (all electronic). Either side may be wrong."]}}, "H2": {"fastest_at_400_°C": "H2 → 2 H", "log10 of a ceiling on the calculated channels' forward rate per second at 200, 300 and 400 °C": {"ωB97M-V": [-39.8, -31.6, -25.8], "PBE0-D3(BJ)": [-38.0, -30.1, -24.5], "r²SCAN-D4": [-39.4, -31.3, -25.6], "ωB97M(2)": [-39.8, -31.6, -25.8], "CCSD(T)": [-40.2, -31.9, -26.1]}}}}, "simulated_growth": {"about": "Simulated every 25 °C. Growth is the metal's atoms a nm² in the last cycle, and counts from 0.15. It's unlimited, as in chemical vapour deposition, if it's over 30 or if a dose of the precursor by itself still deposits over a quarter as much after 200 to 1,900 s of it, on the shared steps, which lack any traps or routes that this cycle's add. That deposit may then still be changing, by tenfold or more. What one reactant deposits otherwise is named at about that share, and etching is a net loss of the metal. Such rates assume an endless supply of gas. Self-limited growth needn't be saturated, since the cycle may clear the residues that stop a reactant by itself. A window is where growth is self-limited, the metal's share of the deposit is within 9 at.% of the film's, the precursor doesn't go on depositing with its residues, and no foreign solid is named. One is named only if it's favoured at the end of every dose (in unlimited growth, of the precursor's), among the elements and the incomplete set of compounds, nearly all binary, that were calculated. The face also has to hold over one atom a nm² of each of its foreign elements, even if only in whole ligands, so a solid may be favoured within a window too. Of several, the one that gains most for each of its atoms is named, though another may be more stable. All four functionals put every checked deposition from a halide, a carbonyl or RuO4 too far uphill, by about half of its enthalpy's mean size, so a lack of growth, or etching, may be false even where they agree.", "doubt": "The precursor's carbon has no sink in the model's main runs, so any that stays shuts the face, and limits the growth by assumption. A lack of deposition by the precursor alone, or a window's upper end, is therefore no sign that it's stable. In the other limit, if its carbon can also become graphite with no barrier, which may be too easy, the precursor alone first goes on depositing at 325 °C in rev-vdW-DF2. Only bare C atoms and chains become graphite, so any other fragments can jam the face, and delay that by over 100 K. Growth counts as self-limited at 650 °C in rev-vdW-DF2; 575 to 650 °C in r²SCAN+rVV10, though it's unlimited at a lower temperature. Only thresholds tell the two apart, so it may still rise in step with the dose. Whether rev-vdW-DF2 has a window rests on which adsorbates are assumed to crowd each other.", "rev-vdW-DF2": {"outcomes": {"50 °C": "unlimited growth, with solid C favoured", "75 °C": "no growth of Ru", "100 to 625 °C": "no growth of Ru, with solid C favoured", "650 °C": "self-limited growth, with solid C favoured"}, "°C": [100, 150, 200, 250, 300, 350, 400], "Ru in a cycle": [0.085, 0.0072, 0, 0, 0, 0.0057, 0.011], "Ru from the precursor alone, with no sink for its carbon": [0.028, 0.0064, 0, 0, 0, 0, 0], "Ru from the precursor alone, if its residues can form solids, and its carbon graphite, with no barrier": [0.028, 0.0064, 0, 0, 0.039, 2.9, 6.9], "still_changing_in_the_last_cycle": "50, 100 and 175 °C", "earlier_cycles_that_did_grow_where_the_last_doesn't,_if_ten_or_more": {"75 °C": 25, "100 °C": 32}, "C left in broken ligands by its first dose": [15, 15, 15, 15, 16, 17, 17]}, "r²SCAN+rVV10": {"outcomes": {"50 °C": "self-limited growth", "75 to 100 °C": "no growth of Ru", "125 °C": "unlimited growth, with solid C favoured", "150 to 550 °C": "no growth of Ru, with solid C favoured", "575 to 650 °C": "self-limited growth, with solid C favoured"}, "°C": [100, 150, 200, 250, 300, 350, 400], "Ru in a cycle": [0.13, 0.12, 0, 0, 0.0066, 0.016, 0.035], "Ru from the precursor alone, with no sink for its carbon": [0.99, 0.0065, 0, 0, 0, 0, 0], "Ru from the precursor alone, if its residues can form solids, and its carbon graphite, with no barrier": [1.0, 0.008, 0, 0, 0.01, 0.27, 3.6], "still_changing_in_the_last_cycle": "75 and 125 to 150 °C", "earlier_cycles_that_did_grow_where_the_last_doesn't,_if_ten_or_more": {"75 °C": 50, "100 °C": 14, "150 °C": 71, "175 °C": 15}, "C left in broken ligands by its first dose": [15, 15, 15, 17, 17, 18, 18]}, "optB88-vdW": {"outcomes": {"50 to 75 °C": "no growth of Ru", "100 to 600 °C": "no growth of Ru, with solid C favoured", "625 to 650 °C": "self-limited growth, with solid C favoured"}, "°C": [100, 150, 200, 250, 300, 350, 400], "Ru in a cycle": [0.093, 0, 0, 0, 0, 0.0086, 0.026], "Ru from the precursor alone, with no sink for its carbon": [0.0075, 0, 0, 0, 0, 0, 0], "Ru from the precursor alone, if its residues can form solids, and its carbon graphite, with no barrier": [0.0075, 0, 0, 0.015, 1.1, 2.7, 7.9], "still_changing_in_the_last_cycle": "100 to 125 °C", "earlier_cycles_that_did_grow_where_the_last_doesn't,_if_ten_or_more": {"100 °C": 35, "125 °C": 11}, "C left in broken ligands by its first dose": [15, 15, 15, 15, 15, 15, 15], "at_400_°C_where_the_cycles_give_no_growth": {"left_on_each_nm2": {"CCHCHC*": 3.5, "C*": 0.95, "C2*": 0.14}, "most_limiting_step": "CH3* + H* → CH4*, in the dose and purge of H2. Its barrier on the bare face is 1.12 eV. Made ten times faster both ways, it raises the growth a few cycles later from 0.026 to 0.093, the most of 14 tried that pile up no residue. Over the last 20 of 200 more cycles the mean growth is 0.12 with that haste, and 0.026 without."}}, "RPBE": {"outcomes": {"50 to 650 °C": "no growth of Ru"}, "°C": [100, 150, 200, 250, 300, 350, 400], "Ru in a cycle": [0, 0, 0, 0, 0, 0, 0], "Ru from the precursor alone, with no sink for its carbon": [0, 0, 0, 0, 0, 0, 0], "Ru from the precursor alone, if its residues can form solids, and its carbon graphite, with no barrier": [0, 0, 0, 0, 0, 0, 0], "C left in broken ligands by its first dose": [0, 0, 0, 0, 0, 0, 0], "at_400_°C_where_the_cycles_give_no_growth": {"left_on_each_nm2": {"C*": 0.09}, "most_limiting_step": "None was confirmed. Making Ru(C6H6)(chd)* → Ru(cyclo[CCHCHCHCHCH])(chd)* + H* ten times faster both ways raises the growth a few cycles later from 0.00014 to 0.0014, the most of 15 tried that pile up no residue, but that gain fades. Over the last 20 of 200 more cycles the mean growth is 0.00019 with that haste, and 0.00014 without. No other step was followed so long."}}, "rev-vdW-DF2, if every adsorbate crowds every other": {"50 to 75 °C": "self-limited growth", "100 °C": "self-limited growth, with solid C favoured", "125 to 625 °C": "no growth of Ru, with solid C favoured", "650 °C": "self-limited growth, with solid C favoured"}}, "one_simulated_cycle": {"about": "Cycle 100 of rev-vdW-DF2's simulation at 50 °C, on each nm². Only the largest amounts are given.", "doses": [{"dose": "Ru(C6H6)(chd)", "gases_given_off_less_taken_up": {"H2(g)": 0.69, "C6H6(g)": 0.23, "Ru(C6H6)(chd)(g)": -0.15}, "left_after_its_purge": {"H*": 8.5, "CHCCHC*": 2.4, "CHCHC*": 0.84, "CH*": 0.66, "cyclo[CCCHCHCHCH]*": 0.45, "CCHCHC*": 0.18}}, {"dose": "H2", "gases_given_off_less_taken_up": {"H2(g)": -0.54, "C6H6(g)": 0.071}, "left_after_its_purge": {"H*": 9.4, "CHCCHC*": 2.4, "CHCHC*": 0.84, "CH*": 0.65, "cyclo[CCCHCHCHCH]*": 0.37, "CCHCHC*": 0.18}}]}, "simulated_window_up_to_400_°C": {"rev-vdW-DF2": "none", "r²SCAN+rVV10": "50 °C", "optB88-vdW": "none", "RPBE": "none", "agreement": "The functionals disagree on whether there is one.", "rev-vdW-DF2, if every adsorbate crowds every other": "50 to 75 °C", "what the precursor's own deposition leaves of each window if its carbon can also become graphite with no barrier": {"r²SCAN+rVV10": "50 °C"}}}